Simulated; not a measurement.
{"formula": "Ti2NbBi", "space_group": "P4/mmm", "property": "surface energy and work function", "of": {"face": "(1 0 0)", "terminations": ["2 Ti, with NbBi at 1.76 Å beneath it as cut", "NbBi, with 2 Ti at 1.76 Å beneath it as cut"]}, "method": {"name": "r²SCAN on a slab", "program": "dft", "known_error": "In our r²SCAN tests, work functions were 0.2 eV too low on average and up to 0.7 (37 faces of 16 crystals), and five elements' mean surface energies within 21% of measurement; compounds' are untested."}, "notes": ["The surface stress is rough: in our test on one face of a metal, it went from 0.8 to 1.9 N/m with the mesh and the thickness.", "The cut breaks 18.6 Ti–Bi (2.98 Å), 18.6 Ti–Nb (2.87 Å) and 4.7 Nb–Nb (3.52 Å) bonds per nm², for the two new faces together.", "The slab's two sides differ, so its energy and stress are their means, and any pair of numbers is in the order of the terminations.", "The slab is bare and stoichiometric. A learned potential (PET-OMat) chose its cut and starting positions, from which r²SCAN relaxed it, with its middle held. A reconstruction may have been missed, and no other thickness was tried.", "The values leave out spin–orbit coupling."], "values": {"mean_surface_energy_J_per_m2": 1.78, "work_function_eV": [3.55, 3.93], "mean_tensile_surface_stress_averaged_over_directions_N_per_m": 1.4, "outer_atoms_move_out_from_slab_middle_A": [{"Ti": -0.14}, {"Nb": -0.37, "Bi": 0.23}]}, "structure": {"cell": {"a": 3.524, "c": 6.101}, "sites": [["Ti", "2g", 0, 0, 0.2335], ["Nb", "1c", 0.5, 0.5, 0], ["Bi", "1d", 0.5, 0.5, 0.5]], "relaxed_in": "r²SCAN", "starting_structure": "a calculated one from the Open Quantum Materials Database", "slab": {"atoms": 16, "thickness_A": 14.1, "surface_cell": {"a": 3.52, "b": 6.1, "gamma": 90.0}}}, "ground_state": {"method": "r²SCAN", "program": "dft", "energy_above_hull_meV_per_atom": 19, "magnetic_order": "none"}, "notes_on_the_results": {"notes": ["Another cut of this face gives 1.76 J/m².", "Another cut of this face gives 1.65 J/m²."]}, "run_times": {"this_property": ["The learned potential PET-OMat, first guess at the structure, which DFT may not use (4 atoms): 10 s on 4 vCPUs (AMD EPYC).", "The learned potential PET-OMat, screening and relaxations of candidate slabs, 3 runs (at most 112 atoms): from 20 s (1 face) to 95 s (14 faces) on 16 vCPUs (AMD EPYC), summing to 2.4 min.", "r²SCAN relaxation in a fixed cell (12 atoms, 121 k-points, cell with vacuum, 4 steps): 37 s on 4 vCPUs (Intel Xeon 6975P-C).", "r²SCAN relaxation in a fixed cell (24 atoms, 64 k-points, cell with vacuum, 5 steps): 25 s on 16 vCPUs (Intel Xeon).", "r²SCAN single point, 5 runs: from 7 s (4 atoms, 2,816 k-points) to 90 s (24 atoms, 121 k-points, cell with vacuum) on 4 vCPUs, summing to 3.2 min.", "r²SCAN relaxation in a fixed cell, 4 runs (cell with vacuum): from 24 s (16 atoms, 66 k-points, 6 steps) to 55 s (32 atoms, 36 k-points, 6 steps) on 16 vCPUs, summing to 2.5 min.", "r²SCAN single point, 5 runs: from 8 s (8 atoms, 1,368 k-points) to 2.0 min (32 atoms, 72 k-points, cell with vacuum) on 16 vCPUs, summing to 3.9 min.", "r²SCAN single point, 2 runs: 29 s (4 atoms, 2,736 k-points) and 54 s (8 atoms, 1,520 k-points) on 4 vCPUs (Intel Xeon).", "Together these used 2.8 vCPU-hours.", "These runs were for 6 cuts of its faces together."]}}